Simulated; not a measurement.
{"formula": "Cs2CeAg2Te4", "space_group": "C2/m", "property": "refractive index and optical absorption", "method": {"name": "r²SCAN+rVV10 by independent particles, moved to HSE06's gap, without excitons, local fields, phonons or spin–orbit coupling", "program": "dft", "known_error": "In our tests on 54 crystals with direct gaps over 1.2 eV, it missed the refractive index measured below the gap by 3% on average, while Abbe numbers were about a quarter too high, and absorption near the edge was often only half the measured."}, "notes": ["The onsets share the error of HSE06's gap. In our three tests on gaps that end in an empty f level, HSE06 without spin–orbit coupling lay 0 to 1.1 eV above the measured optical gap.", "The remaining notes are on the crystal's structure and ground state.", "r²SCAN leaves the 4f electron of trivalent Ce at the Fermi level, which can make an insulator a metal. A partly filled 4f shell has several states in r²SCAN, and a calculation can end in one that is up to 0.1 eV per atom above the lowest.", "The ground state's two gaps alone don't show whether spin–orbit coupling has inverted the bands.", "r²SCAN+rVV10 puts Cu's and Ag's filled d levels too high, so such a compound's gap is typically 0.6 to 1.1 eV too narrow, and can close."], "caution": "Some of these results are doubtful; see the notes after them.", "structure": {"cell": {"a": 16.481, "b": 4.555, "c": 8.912, "beta": 108.51}, "sites": [["Cs", "4i", 0.1348, 0, 0.5683], ["Ag", "4i", 0.3185, 0, 0.0155], ["Ce", "2a", 0, 0, 0], ["Te", "4i", 0.1935, 0, 0.1808], ["Te", "4i", 0.486, 0, 0.2298]], "relaxed_in": "r²SCAN+rVV10", "starting_structure": "a calculated one from the Alexandria database"}, "values": {"refractive_index_at_long_wavelengths": 2.75, "electronic_permittivity": 7.59, "refractive_index_at_589_nm": 2.81, "refractive_index_at_589_nm_by_polarisation": {"nearly perpendicular to the bc plane": 2.94, "at 6° from c": 2.78, "along b": 2.96}, "birefringence_at_long_wavelengths": 0.438, "birefringence_at_589_nm": 0.181, "abbe_number": null, "onset_of_direct_absorption_at_1_per_μm_eV": 1.11, "onset_above_band_gap_eV": 0.37, "onset_of_direct_absorption_at_10_per_μm_eV": 1.64, "direct_absorption_at_589_nm_per_μm": 24, "efficiency_of_an_ideal_solar_cell_0.5_μm_thick_by_direct_absorption_percent": 16.3}, "ground_state": {"method": "r²SCAN+rVV10", "program": "dft", "energy_above_hull_meV_per_atom": 0, "magnetic_order": "none"}, "notes_on_the_results": {"notes": ["Every transition is moved up by 0.80 eV, which makes the least direct gap 1.07 eV, as in HSE06. The band gap in HSE06 is 0.74 eV, and without phonons nothing is absorbed between the two.", "The transition across r²SCAN+rVV10's least direct gap, at Γ, is forbidden or nearly so: its Kane energy 2|p|²/m is under 0.01 eV. The first transition at that point whose mean Kane energy is 1 eV or more lies 2.16 eV higher.", "Some polarisation reaches 1 per μm at 1.07 eV, and at 1.52 eV all of them do, a spread of 0.45 eV. The first polarisation lies along b and the last nearly perpendicular to the ab plane, 90° apart. In between, the strongest absorption falls back to 0.84 per μm, at 1.36 eV.", "Up to 8 eV, the mean ε₂, smoothed by 0.1 eV, has peaks of 5.8 at 2.1 eV, 6.9 at 3.9 eV and 7.4 at 5.8 eV.", "Light of 589 nm lies above the direct gap, so the index there is the real part of a complex one, which we haven't tested and which can change fast with the wavelength. The mean index doesn't rise from 656 nm to 486, where it is 3.16 and 2.49, so it has no Abbe number.", "Sunlight (AM1.5G) offers 58.5 mA/cm² above the band gap of 0.74 eV, of which a film 500 nm thick on a mirror, with no reflection at its front, absorbs 39.3 by direct transitions. With only the radiative loss of a perfect absorber with that gap, a film's efficiency would be 16.3%. With so indirect a gap a real film also absorbs with a phonon's help, as silicon does, and could be far more efficient. That is as uncertain as the absorption near the edge.", "The shift exceeds the gap that it corrects, so the strength of the absorption near the edge is uncertain. If p, d or f levels of Te form a band edge, spin–orbit coupling mixes them, which can brighten a weak or forbidden transition, though not one that parity forbids, and can shrink the spread between polarisations. r²SCAN+rVV10 misplaces the f levels of Ce, so the transitions from or to them are unreliable.", "Spin–orbit coupling, which is left out, narrows the least direct gap by 0.16 eV, and may move the onsets by as much.", "The remaining notes are on the crystal's structure and ground state.", "Its Ce comes out tetravalent, with no moment, which is doubtful in a compound without N, O, F or Cl: in our tests Ce was trivalent in all 30 such compounds that had a gap and a measured structure, though most of their formulas ask for that. So the real crystal, if it exists, may have moments on Ce, and then a narrower gap or none, whatever the method's usual error."]}, "run_times": {"this_property": ["HSE06 single point with band energies (9 atoms, 60 k-points, bands at 6 k-points): 4.0 min on 16 vCPUs (AMD EPYC).", "HSE06 single point (9 atoms, 60 k-points): 3.0 min on 16 vCPUs (AMD EPYC).", "r²SCAN+rVV10 single point with independent-particle optics (9 atoms, 108 k-points, 133 bands, k·p interpolation between the k-points): 2.6 min on 4 vCPUs (Intel Xeon).", "r²SCAN+rVV10 single point with independent-particle optics (9 atoms, 108 k-points, 1 k-point for the optics, 25 empty bands): 2.3 min on 4 vCPUs (Intel Xeon).", "Together these used 2.2 vCPU-hours."]}}